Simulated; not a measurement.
{"property": "capture of carriers at a defect's level", "host": "diamond", "formula": "C", "space_group": "Fd-3m", "defect": "Ge on a site of C next to an interstitial H", "symbol": "Ge_C–H_i", "level": "(0/-1)", "method": "Every value is calculated by DFT, and not measured, in our plane-wave PAW DFT code. Each is under its method's name: the screened hybrid HSE06; DD-r²SCAN, which is r²SCAN with a share of 1/ε∞ = 0.173 of unscreened exact exchange; the middle-range hybrid HISS; or plain r²SCAN, whose gap is too narrow. The cell has 216 sites, on r²SCAN's lattice, with a shifted 2×2×2 k-mesh and smooth cutoffs centred on 480 eV (HSE06 and HISS) and 510 eV (DD-r²SCAN and r²SCAN). Each charge's start came from a search of many sites, shapes and spins in r²SCAN and HSE06, on an earlier build. HSE06 relaxed those starts. To find two states that a downhill path joins, one charge's structure is then given the other charge and relaxed. Each method relaxed both states at those spins, and followed each along the line through the minima, with closed shells kept unpolarised. Lower electronic states were searched for at both minima's structures, and not at the other points. The points take a looser SCF tolerance than the default, which moved a test's energy by under 0.2 meV. Where the carrier leaves its orbital on the defect, the difference of the two curves is extended as a straight line. Levels have Kumagai and Oba's correction (Phys. Rev. B 89, 195205), and count from that method's own band edges. Cross-sections follow Alkauskas, Yan and Van de Walle (Phys. Rev. B 90, 075202), on each method's anharmonic curves. All take HSE06's electron–phonon coupling with the bands within 26 meV of the edge, uncorrected for the cell's charge, and a point charge's Sommerfeld factor at HSE06's harmonic mean mass. That analysis is by our own code. There is no spin–orbit coupling, dispersion term, vibrational entropy or narrowing of the gap by vibrations.", "lab_check": {"result": "This kind missed most of the marks that were set before it was compared with measurements. Only its levels passed. The figures are HSE06's, mostly for Si, Ge and GaN, and no gate oxide or silicon nitride was checked.", "levels": "Passed in HSE06 and DD-r²SCAN, and missed in the other two. 55 of 57 were found, and missed by 0.13 eV on average (10% of the gap), and by up to 0.67. DD-r²SCAN's missed by 0.13, HISS's by 0.18 and r²SCAN's by 0.28. Differences within a host missed by 0.14 eV, which is 90% of their mean size, though those over 0.2 eV had the right sign in 93% of pairs. The only three in oxides (Ga₂O₃ and ZnO) were all about 0.4 eV too shallow (34 to 71% of their depth). HSE06's gaps of GaN and AlN are 8% too narrow, and the other hybrids' 5 to 16% too wide. Oxides' gaps may be further off.", "relaxation_energies": "Missed. 20 were too large by 0.17 eV on average (53% of the measured mean), as an offset and not a factor, and the other hybrids' were larger still. In GaN about 0.07 eV of that comes from how the measured ones are defined. Changes within a host were good to 28%, and those over 0.1 eV had the right sign in 96% of pairs. Ten phonon energies were 37% too low, largely as they leave out the ions beyond the cell.", "light": "Missed. All 16 energies were too low, by 0.45 eV on average (17%; DD-r²SCAN's missed by 12% and HISS's by 11%) and by up to 1.3 in ZnO, though changes over 0.2 eV within a host all had the right sign. Ten widths in GaN were within 11% on average, but their order was unreliable.", "cross_sections": "Missed badly. 30 of 44 got a value. The 16 that release under three times their relaxation energy were off by a median factor of 10, and by up to 10⁵. The other 14 were off by a median factor of about 6,000, and by up to 10¹⁰ or more, nearly all too low, as were all 7 at attractive centres.", "barriers": "Missed. The cross-sections' own had a value for only 11, which missed by 0.02 eV on average, or as much as their size. Of the 16 classical barriers on the curves, 8 were under 0.1 eV, and the rest were 0.12 to 2.3 eV. So a high barrier or a small cross-section here doesn't show that the real capture is slow."}, "known_error": "A random sample, of 69 levels of 25 defects, was repeated in HSE06 in a cell about twice as large, at one k-point. In gaps over 2 eV the levels moved by 0.3% of the gap on average, the relaxation energies by 1.5% of their mean and the barriers by 5% of theirs. In narrower gaps those were 1.3%, 7% and 27%, the last mostly in a few cases. Cross-sections typically moved under twofold, but at worst by over 10⁵ (in Ge). By the later, fuller set of those repeats, about one in nine distances between the minima, and one in seven Huang–Rhys factors, moved by 10% or more. Searching 26 crossings in all coordinates changed their barriers by about 20% of their mean, and lowered 5 by over 0.1 eV. In a small cell, VASP's HSE06 repeated 172 sums of the two relaxation energies to 0.3% of their mean in the wider gaps, and to 0.5% in the narrower. In one more it ended in another electronic state, and was 55% higher. A barrier that rests on an extended curve is rough. Searching 61 defects again, with three times the random moves, found a lower state at 7 of their 183 stable charges (4%).", "definitions": "Q is the mass-weighted distance along the straight line from the higher charge's minimum (x = 0) to the lower's (x = 1). A charge's relaxation energy is its energy at the other's structure above its own minimum. Its phonon energy is from the cell's curvature along Q about that minimum, and its Huang–Rhys factor counts the phonons in its relaxation. A barrier on the curves is the least classical energy at which the two states meet, with the carrier at its band's edge. Tunnelling or a crossing off the line can make a real activation energy far lower, and a repulsive centre's field adds to it. Marcus's is (released − λ)²/4λ, for the mean relaxation energy λ, where the two are within twofold. A capture is inverted if it releases more than the final charge's relaxation energy. Light's energies are vertical ones, between the level and that band's edge. They're given where they lie in the gap and both charges keep the carrier on the defect, and don't show that it glows. A width is at half height, for a Gaussian. It takes one vibration along the line for all those in the cell, and so is narrower than they would give wherever soft and stiff ones both take part. A cross-section is for direct capture by many phonons alone, into one final structure, and is the coefficient over √(3kT/m), with the density-of-states mass. It leaves out capture through excited or hydrogen-like states, other vibrations, Auger capture and light, so a real one can be far larger. The carrier is taken to be in its band, though many oxides trap holes by themselves. A host's atom between the sites, with an empty site beside it, has sometimes just swung aside by about 1 Å, with its bonds whole. A small v is a vacancy.", "notes_with_values_in_HSE06_unless_they_name_another_method": ["Some of these results are doubtful; see the notes after them."], "band_gap_eV": {"HSE06": 5.3, "DD-r²SCAN": 5.59, "HISS": 6.02, "r²SCAN": 4.36}, "level_above_valence_band_eV": {"HSE06": 3.88, "DD-r²SCAN": 4.07, "HISS": 4.38, "r²SCAN": 3.33}, "distance_between_the_minima_u½Å": {"HSE06": 0.45, "DD-r²SCAN": 0.44, "HISS": 0.45, "r²SCAN": 0.42}, "longest_move_of_an_atom_Å": {"HSE06": 0.05, "DD-r²SCAN": 0.07, "HISS": 0.07, "r²SCAN": 0.04}, "states": [{"charge": 0, "net_spin_μB": 1, "structure_in_HSE06": "One H lies between the sites, with 2 C at 1.10 to 1.17 Å. One Ge lies on a 4-fold site of C, with 4 C at 1.75 to 1.77 Å and 1 H at 2.13 Å. Those two atoms are 2.13 Å apart. Of the host's other atoms, these have drawn apart: C–C from 1.54 to 2.26 Å.", "relaxation_energy_eV": {"HSE06": 0.14, "DD-r²SCAN": 0.15, "HISS": 0.16, "r²SCAN": 0.13}, "phonon_energy_meV": {"HSE06": 76, "DD-r²SCAN": 79, "HISS": 80, "r²SCAN": 78}, "Huang_Rhys_factor": {"HSE06": 1.9, "DD-r²SCAN": 1.8, "HISS": 2.0, "r²SCAN": 1.6}}, {"charge": -1, "net_spin_μB": 0, "structure_in_HSE06": "One H lies between the sites, with 2 C at 1.13 to 1.20 Å. One Ge lies on a 4-fold site of C, with 4 C at 1.73 to 1.78 Å and 1 H at 2.05 Å. Those two atoms are 2.05 Å apart. Of the host's other atoms, these have drawn apart: C–C from 1.54 to 2.33 Å.", "relaxation_energy_eV": {"HSE06": 0.16, "DD-r²SCAN": 0.16, "HISS": 0.18, "r²SCAN": 0.14}, "phonon_energy_meV": {"HSE06": 79, "DD-r²SCAN": 84, "HISS": 86, "r²SCAN": 81}, "Huang_Rhys_factor": {"HSE06": 2.0, "DD-r²SCAN": 1.9, "HISS": 2.1, "r²SCAN": 1.7}}], "electron_capture": {"reaction": "Ge_C–H_i(0) + e⁻ → Ge_C–H_i(-1)", "centre": "neutral", "energy_released_eV": {"HSE06": 1.42, "DD-r²SCAN": 1.51, "HISS": 1.64, "r²SCAN": 1.03}, "Marcus's_barrier_eV": {"HSE06": "over 2.5", "DD-r²SCAN": "over 2.5", "HISS": "over 2.5", "r²SCAN": 1.53}, "emitted_light_eV": {"HSE06": 1.26, "DD-r²SCAN": 1.35, "HISS": 1.45, "r²SCAN": 0.89}, "its_width_at_0_K_eV": {"HSE06": 0.27, "DD-r²SCAN": 0.28, "HISS": 0.3, "r²SCAN": 0.25}, "absorbed_light_that_frees_the_carrier_eV": {"HSE06": 1.56, "DD-r²SCAN": 1.66, "HISS": 1.79, "r²SCAN": 1.15}, "doubts_on_the_cross_section": "In HSE06 the capture releases over three times its relaxation energy, where one vibration gives far too little, and other routes usually take over.", "direct_multiphonon_cross_section_at_300_K_cm²": {"HSE06": 3.7e-24, "DD-r²SCAN": 2e-24, "HISS": 1.4e-24, "r²SCAN": 4.2e-21}, "its_range_among_the_hybrids_in_decades": 0.4, "in_HSE06": {"coupling_eV_per_u½Å": 0.025, "coupling_taken_at": "Ge_C–H_i(-1)", "Sommerfeld_factor_at_300_K": 1.0, "coefficient_at_300_K_cm³_per_s": 6.2e-17, "cross_section_cm²": {"150 K": 2.4e-24, "450 K": 1.2e-23}, "its_activation_energy_near_300_K_eV": 0.05}}, "hole_capture": {"reaction": "Ge_C–H_i(-1) + h⁺ → Ge_C–H_i(0)", "centre": "attractive", "energy_released_eV": {"HSE06": 3.88, "DD-r²SCAN": 4.07, "HISS": 4.38, "r²SCAN": 3.33}, "barrier_on_the_curves_eV": {"HSE06": "over 2.5", "DD-r²SCAN": "over 2.5", "HISS": "over 2.5", "r²SCAN": "over 2.5"}, "Marcus's_barrier_eV": {"HSE06": "over 2.5", "DD-r²SCAN": "over 2.5", "HISS": "over 2.5", "r²SCAN": "over 2.5"}, "emitted_light_eV": {"HSE06": 3.74, "DD-r²SCAN": 3.93, "HISS": 4.23, "r²SCAN": 3.21}, "its_width_at_0_K_eV": {"HSE06": 0.24, "DD-r²SCAN": 0.25, "HISS": 0.26, "r²SCAN": 0.23}, "absorbed_light_that_frees_the_carrier_eV": {"HSE06": 4.03, "DD-r²SCAN": 4.24, "HISS": 4.57, "r²SCAN": 3.47}, "doubts_on_the_cross_section": "In HSE06 the capture releases over three times its relaxation energy, where one vibration gives far too little, and other routes usually take over. An attractive centre often captures much faster through its hydrogen-like states.", "direct_multiphonon_cross_section_at_300_K_cm²": {"HSE06": "under 1e-24", "DD-r²SCAN": "under 1e-24", "HISS": "under 1e-24", "r²SCAN": "under 1e-24"}, "in_HSE06": {"coupling_eV_per_u½Å": 0.014, "coupling_taken_at": "Ge_C–H_i(0)", "Sommerfeld_factor_at_300_K": 16.0}}, "agreement_between_methods": {"the_level_lies": {"in the gap's upper half": "HSE06, DD-r²SCAN, HISS and r²SCAN"}, "the_lower_barrier_on_the_curves_is": {"the electron's": "HSE06, DD-r²SCAN, HISS and r²SCAN"}, "the_electron's_capture_is": {"inverted": "HSE06, DD-r²SCAN, HISS and r²SCAN"}, "the_hole's_capture_is": {"inverted": "HSE06, DD-r²SCAN, HISS and r²SCAN"}, "range_of_λ_among_the_hybrids_as_percent_of_its_mean": 14}, "atoms_in_HSE06": {"orbital_that_takes_the_carrier": "By Löwdin's projections at x = 0.5 and one k-point, which can make like atoms differ, it has 42% on C2 (mostly p) and 31% on C1 (mostly p), and 3% on the half of the atoms that is furthest from the defect.", "bonds_and_near_distances_that_change_most_Å_from_0_to_-1": ["C1–H1 1.096 → 1.133", "C2–H1 1.169 → 1.198", "C1–Ge1 1.750 → 1.730", "C9–C2 1.486 → 1.467", "C10–C2 1.486 → 1.467", "C1–C7 1.443 → 1.426"], "columns": "atom | place at x = 0, in Å from the defect's middle | move to x = 1, in Å | moments at x = 0 and 1, in μB", "nearest_atoms": ["Ge1 | 0.72 -0.30 0.72 | -0.02 0.02 -0.02 | 0.02 0.00", "H1 | -0.72 0.30 -0.72 | 0.02 -0.04 0.02 | 0.05 0.00", "C1 | -0.12 0.98 -0.12 | 0.01 0.04 0.01 | 0.25 0.00", "C2 | -1.29 -0.55 -1.29 | -0.01 -0.03 -0.01 | 0.35 0.00", "C3 | 1.71 -1.33 -0.33 | -0.01 0.00 0.00 | 0.00 0.00", "C4 | -0.33 -1.33 1.71 | 0.00 0.00 -0.01 | 0.00 0.00", "C5 | 1.75 0.72 1.75 | 0.00 -0.01 0.00 | 0.01 0.00", "C6 | -2.02 0.54 -2.02 | 0.01 -0.02 0.01 | 0.02 0.00", "C7 | -1.09 1.60 0.75 | 0.01 0.01 0.00 | 0.02 0.00", "C8 | 0.75 1.60 -1.09 | 0.00 0.01 0.01 | 0.02 0.00", "C9 | -0.20 -1.26 -2.02 | -0.02 -0.01 0.00 | 0.02 0.00", "C10 | -2.02 -1.26 -0.20 | 0.00 -0.01 -0.02 | 0.02 0.00"]}, "curves_in_HSE06": {"columns": "x | Q in u½Å | the cell's energy in eV above its own minimum, of Ge_C–H_i(0) | of Ge_C–H_i(-1). Brackets mark a point that the curve leaves out, as one charge's electrons are changing their state there or before it, and a dash one that wasn't obtained.", "points": ["-4.39 | -1.99 | 2.585 | 4.262", "-3.19 | -1.45 | 1.392 | 2.652", "-2.07 | -0.94 | 0.596 | 1.450", "-1.00 | -0.45 | 0.139 | 0.618", "0.00 | 0.00 | 0.000 | 0.155", "0.25 | 0.11 | 0.009 | 0.087", "0.50 | 0.23 | 0.035 | 0.039", "0.75 | 0.34 | 0.080 | 0.010", "1.00 | 0.45 | 0.141 | 0.000", "1.95 | 0.88 | 0.535 | 0.139", "2.97 | 1.35 | 1.238 | 0.597", "4.03 | 1.83 | 2.258 | 1.395", "5.16 | 2.34 | 3.656 | 2.592"]}, "host_crystal": {"primitive_cell_Å": ["0.0000 1.7799 -1.7799", "-1.7799 -1.7799 0.0000", "0.0000 1.7799 1.7799"], "supercell_matrix": [[-3, 0, 3], [-3, 0, -3], [-3, -6, -3]], "nearest_image_Å": 10.7, "means_over_directions_in_r²SCAN": {"optical_permittivity": 5.78, "static_permittivity": 5.78}, "masses_of_one_band_and_valley_in_HSE06": {"electron": {"density_of_states": 0.48, "harmonic_mean": 0.37}, "hole": {"density_of_states": 0.61, "harmonic_mean": 0.33}}}, "notes_on_the_results": {"notes_with_values_in_HSE06_unless_they_name_another_method": ["This Ge_C–H_i(0) lies 0.75 eV above the lowest that was found at that charge, which is no longer the defect as it's named. The level between the two charges' lowest states is at 4.63 eV from the valence band's edge.", "In the search for starts this pair at 0 and -1 lay above its separated parts at every Fermi level, so there it isn't bound, and would last only while they can't move."]}, "run_times": ["HSE06 relaxation and search for lower electronic states in our DFT code, 3 runs (217 atoms): 28 to 41 s each on one H100.", "HSE06 in our DFT code: both charges' relaxations, the points of both curves, and the searches for lower electronic states (217 atoms): 218 s on one H100.", "HSE06 relaxation of the perfect supercell, and band edges in the primitive cell, in our DFT code (216 atoms): 11 s on one H200.", "HSE06 electron–phonon couplings with the band edges in our DFT code (217 atoms): 153 s on one H100.", "DD-r²SCAN in our DFT code: both charges' relaxations, the points of both curves, and the searches for lower electronic states (217 atoms): 278 s on one H100.", "DD-r²SCAN relaxation of the perfect supercell, and band edges in the primitive cell, in our DFT code (216 atoms): 16 s on one H200.", "HISS in our DFT code: both charges' relaxations, the points of both curves, and the searches for lower electronic states (217 atoms): 262 s on one H100.", "HISS relaxation of the perfect supercell, and band edges in the primitive cell, in our DFT code (216 atoms): 32 s on one H200.", "r²SCAN in our DFT code: both charges' relaxations, the points of both curves, and the searches for lower electronic states (217 atoms): 1,198 s on 32 vCPUs (AMD EPYC 9755).", "r²SCAN relaxation of the perfect supercell, and band edges in the primitive cell, in our DFT code (216 atoms): 22 s on 32 vCPUs (AMD EPYC)."]}